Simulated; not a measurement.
{"formula": "CrRh2Pd", "space_group": "P4/mmm", "property": "magnetic ground state among collinear orders", "method": {"name": "r²SCAN", "program": "dft", "known_error": "On metals of V to Ni other than oxides and halides in our tests, it told rightly whether a magnet has a net moment or is an antiferromagnet in 82 of 96, made strong magnets' net moments 14% too large on average, and gave moments to 13 of 22 that have no magnetic order. Its competing phases and elements may have used any of our builds. Put on one zero, their energies agreed within 0.13 meV per atom in nine of ten, but about one magnetic run in fifty ended in another state."}, "notes": ["The moments are spins alone, and a site's is that within a sphere whose radius is about 0.4 of its atom's shortest bond.", "r²SCAN puts the magnetic metals Cr, Fe and Co too low in energy beside many of their compounds, so one that has been made can seem unstable, most of all where that element is among its competing phases.", "Plain r²SCAN's moments in the antiferromagnetic metals that we tested were about right where the measured ones are large, but 1 to 2 μB too high where those are about 2 μB or less. Plain r²SCAN also gives moments, small or large, to many metals that have no magnetic order."], "caution": "Some of these results are doubtful; see the notes after them.", "values": {"magnetic_order": "antiferromagnetic", "kind_of_order_is_decided_in_this_method": true, "net_moment_μB_per_formula_unit": 0.0, "site_moments_μB": {"Cr": [2.53, -2.53]}, "list_of_orders": [{"order": "the ground state's order (spins opposed in all of the Cr–Cr pairs at 2.73 Å and none at 7.48 Å)", "energy_meV_per_magnetic_atom": -217}, {"order": "spins opposed in all of the Cr–Cr pairs at 2.73 Å and all at 7.48 Å", "energy_meV_per_magnetic_atom": -211}, {"order": "spins opposed in all of the Cr–Cr pairs at 2.73 Å and half at 7.48 Å", "energy_meV_per_magnetic_atom": -208}, {"order": "spins opposed in 3/4 of the Cr–Cr pairs at 2.73 Å and none at 7.48 Å", "energy_meV_per_magnetic_atom": -154}, {"order": "parallel spins", "energy_meV_per_magnetic_atom": 0}]}, "structure": {"cell": {"a": 2.695, "c": 7.618}, "sites": [["Cr", "1a", 0, 0, 0], ["Rh", "2h", 0.5, 0.5, 0.2344], ["Pd", "1b", 0, 0, 0.5]], "relaxed_in": "r²SCAN", "starting_structure": "a calculated one from the Alexandria database"}, "ground_state": {"method": "r²SCAN", "program": "dft", "energy_above_hull_meV_per_atom": 64}, "notes_on_the_results": {"notes": ["By their coarse meshes of k-points, the list's energies can be several meV off.", "Spins are opposed in all of the Cr–Cr pairs at 2.70 Å and in none at 3.81 Å. The spins form alternating (110) layers, 1.9 Å apart.", "This is the lowest state found from 12 collinear starts. The list's distances and energies, per Cr, are from rougher runs with fewer k-points, on the structure relaxed from parallel spins. With the two compared states relaxed and with the full k-points, this state lies 239 meV per Cr below parallel spins. The list leaves out further states, from −108 up."]}}